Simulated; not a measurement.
{"material": "amorphous SiO₂/largely crystalline HfO₂ with an oxide layer of 75% In and 25% Lu", "family": "dipole layers between amorphous silica and largely crystalline hafnia", "design": {"dopant": "In", "codopant": "Lu", "share": 25}, "added_cations_1e14_per_cm2": {"In": 5.44, "Lu": 1.81}, "method": "Learned potentials made this structure. NEP89 quenched the two films, and PET-MAD relaxed them, and then, with every mass set to 25 u, melted the middle of the stack at 5000 K, held it at 3200 K for 4.5 ps, cooled it to 1400 K in 9 ps and then to 100 K, and relaxed it. r²SCAN at 500 eV (PAW, Γ point, dipole correction) then relaxed it for up to 12 steps, towards 0.12 eV/Å. Atoms tagged 0 stayed where the potentials put them, and those tagged 2 moved as one body. The undoped stacks' and crystalline oxides' values were calculated beforehand in the DFT code, with the same PAW files. A threshold shift is the vacuum step of a blank, which is the same stack with a layer of HfO₂, less this stack's.", "check_against_measurements": "This method missed its check: for six elements, differences between mean shifts were 0.32 V off, where 0.25 was allowed and predicting no change gives 0.44. That supports a large change's direction, and not its size. The other quantities are unchecked. No measured shift was compared for In. No measured shift was compared for Lu.", "limits": "There is no silicon channel, gate metal or fixed charge, and the layer was put at the interface by hand. The potentials have no explicit long-range electrostatics. PET-MAD's energies favour large dipoles more than r²SCAN's do, so it probably exaggerates differences between layers. The slab's free faces can set its gap. The melt's height is fixed by an assumed volume for each oxide, which the added thickness mostly repeats.", "note": "This is one small glass. Its step scatters from glass to glass by 0.6 to 1.2 V, depending on the layer, so only the mean of many is a prediction. A state's shares are as the DFT code divides it among the atoms, and another division would give other shares.", "zero_of_the_shifts": "The blank only adds HfO₂ to HfO₂, which should shift nothing, yet its vacuum step lies 0.26 ± 0.05 V from that of the stack with no layer, for an unknown cause. So the zero of these shifts is unsure by about that much, and those from the blank were mostly more negative than the measured ones. This layer's mean shift is negative from the blank and positive from the stack with no layer, so the calculation doesn't show which way it moves a threshold.", "threshold_shift_of_all_cells_V": {"mean": -0.205, "standard_error": 0.072, "cells": 127, "mean_from_the_stack_with_no_layer": 0.057}, "r2SCAN": {"vacuum_step_hafnia_less_silica_eV": -0.947, "slab_gap_eV": 3.16, "highest_filled_state_shares": {"O": 0.94, "Si": 0.01, "Hf": 0.04, "In": 0.01, "Lu": 0.0}, "lowest_empty_state_shares": {"O": 0.57, "Si": 0.02, "Hf": 0.05, "In": 0.33, "Lu": 0.03}, "threshold_shift_V": -0.107, "largest_force_left_eV_per_angstrom": 0.376, "dopants": {"In": {"effective_coordination_number": 4.86, "oxygen_bond_angstrom": 2.144, "share_of_its_oxygens_on_Si": 0.18, "share_of_its_oxygens_on_Hf": 0.73}, "Lu": {"effective_coordination_number": 4.44, "oxygen_bond_angstrom": 2.139, "share_of_its_oxygens_on_Si": 0.25, "share_of_its_oxygens_on_Hf": 0.5}}, "Si_O_Si_bridges": 44, "oxygens_on_one_Si": 7, "O_O_bonds": 0}, "structure_from_the_learned_potentials": {"cell_angstrom": [10.5, 10.5, 29.0], "elements": "O Si O O O Si Si Si Si O O Si O O Si O O Si O O O Si O O O O O Si Si Si O O O O O Si O Si O Si O O O Si Si O O O Si Si O O Si O Si O O O O O O Si O O Si O O O O O O Si Hf O O Hf O Hf O Hf O O Hf O Hf O O O O O Hf Hf Hf O O Hf O O O Hf O Hf O Hf O O O O Hf Hf Hf Hf O Hf O O O Hf O O O O O Hf O Hf O O O O Hf O O O O Hf O O O O O Hf O O In O O O O O In O O In In Lu In O In Lu O O O O", "tags": "00010110100001111010110111100011010001011100000110011110100001100101011122221121112222111111222122112222111122111222211221212211111221112122221111111111111111111111", "positions_angstrom": [[9.705, 2.914, 5.247], [5.353, 4.503, 6.658], [2.316, 9.972, 5.771], [6.314, 3.581, 10.527], [0.91, 6.389, 7.587], [10.113, 5.806, 13.227], [6.044, 9.465, 10.886], [0.956, 6.766, 5.988], [1.84, 7.126, 11.602], [6.154, 0.969, 7.853], [7.594, 1.298, 5.685], [10.492, 2.656, 8.397], [0.578, 3.699, 7.301], [7.314, 10.467, 10.607], [5.075, 2.638, 10.982], [1.498, 7.232, 10.001], [1.984, 10.231, 10.299], [9.18, 1.547, 6.023], [6.158, 8.489, 9.578], [6.654, 5.392, 6.278], [1.306, 3.443, 11.519], [3.069, 9.913, 11.438], [1.204, 1.643, 8.775], [3.166, 0.302, 12.745], [8.951, 6.516, 14.064], [5.544, 1.726, 12.161], [9.604, 4.833, 11.973], [7.882, 5.614, 7.284], [3.874, 9.891, 6.308], [2.011, 6.292, 8.773], [0.53, 7.036, 12.545], [6.641, 6.133, 10.087], [5.508, 2.968, 6.14], [2.67, 5.765, 11.836], [10.183, 0.298, 5.674], [0.75, 9.684, 6.237], [4.953, 0.424, 5.605], [7.399, 7.438, 9.47], [9.308, 1.839, 7.622], [2.51, 4.384, 11.01], [9.896, 10.473, 9.856], [3.854, 3.606, 11.335], [0.666, 5.363, 5.165], [6.073, 1.426, 6.287], [3.725, 6.947, 6.47], [9.153, 5.271, 6.439], [5.13, 4.514, 8.278], [2.265, 4.819, 9.437], [10.184, 3.428, 11.384], [10.303, 4.247, 5.98], [4.221, 5.457, 6.013], [9.905, 3.288, 9.772], [0.868, 0.106, 9.201], [9.228, 10.003, 12.322], [6.36, 4.684, 9.394], [3.804, 10.355, 7.872], [9.613, 2.141, 12.189], [2.442, 7.147, 5.534], [4.506, 8.368, 6.233], [0.769, 9.697, 7.87], [0.193, 8.203, 5.771], [8.804, 9.764, 10.788], [5.903, 9.16, 12.438], [7.91, 7.113, 7.934], [4.909, 0.551, 8.822], [2.835, 8.381, 11.923], [7.689, 4.542, 8.505], [4.561, 1.894, 9.604], [3.37, 6.848, 8.067], [4.567, 10.091, 10.377], [8.572, 8.18, 10.351], [9.473, 0.873, 13.227], [0.93, 6.595, 23.397], [0.921, 2.593, 21.829], [0.929, 5.118, 22.013], [4.428, 1.341, 23.409], [7.719, 1.055, 17.817], [2.66, 10.22, 18.282], [2.679, 5.445, 23.829], [0.908, 2.317, 19.568], [4.454, 1.05, 18.002], [6.171, 7.806, 15.69], [6.177, 4.005, 22.303], [6.179, 0.193, 23.835], [0.926, 1.338, 23.408], [7.925, 10.372, 22.014], [0.914, 0.815, 17.968], [2.626, 3.68, 20.157], [2.697, 9.037, 20.107], [7.846, 6.268, 17.92], [6.198, 4.902, 18.299], [4.318, 2.388, 19.719], [7.928, 6.594, 23.399], [4.424, 7.842, 21.821], [0.928, 10.373, 22.007], [9.627, 5.051, 18.492], [2.676, 2.635, 23.783], [7.923, 2.595, 21.823], [2.646, 1.189, 19.788], [9.758, 10.009, 18.271], [6.18, 7.884, 23.777], [7.927, 1.343, 23.407], [4.428, 10.37, 22.02], [2.678, 4.003, 22.307], [9.752, 3.679, 20.144], [2.871, 9.729, 16.187], [4.24, 3.717, 18.125], [9.553, 6.483, 19.947], [6.177, 9.256, 22.305], [9.677, 9.259, 22.293], [6.162, 10.303, 18.536], [0.585, 3.766, 15.795], [9.61, 1.15, 19.658], [4.428, 6.589, 23.404], [2.671, 7.887, 23.774], [9.67, 2.639, 23.785], [7.923, 7.844, 21.814], [1.02, 7.599, 19.799], [10.004, 5.395, 16.487], [9.679, 5.45, 23.827], [4.427, 5.118, 22.014], [8.012, 3.744, 18.281], [9.678, 7.89, 23.764], [4.515, 7.552, 19.722], [4.424, 2.591, 21.824], [2.676, 9.256, 22.299], [2.813, 6.516, 19.967], [0.894, 3.649, 17.979], [1.057, 8.816, 18.155], [6.14, 9.008, 20.186], [7.87, 7.585, 19.681], [9.679, 0.195, 23.825], [6.178, 5.443, 23.827], [7.824, 9.081, 18.298], [9.64, 8.504, 16.497], [7.952, 2.317, 19.671], [2.673, 0.193, 23.828], [6.229, 6.415, 19.923], [7.927, 5.122, 22.012], [0.93, 7.844, 21.81], [6.174, 2.636, 23.778], [9.676, 4.007, 22.308], [6.09, 3.74, 20.037], [9.767, 9.008, 20.054], [7.595, 2.203, 15.982], [6.176, 1.203, 19.949], [6.185, 3.746, 16.442], [5.694, 1.149, 15.394], [4.515, 8.955, 18.177], [0.896, 6.188, 18.392], [6.16, 0.407, 13.543], [8.083, 1.028, 14.1], [2.56, 6.394, 16.264], [4.428, 2.559, 16.309], [2.706, 5.133, 18.35], [4.24, 7.817, 16.319], [8.085, 7.226, 15.807], [2.472, 2.546, 15.557], [0.739, 7.237, 16.449], [2.222, 0.594, 14.649], [0.274, 0.666, 14.125], [4.659, 6.313, 17.957], [9.558, 2.682, 15.795], [0.575, 4.838, 14.122]]}, "structure_after_r2SCAN": {"cell_angstrom": [10.5, 10.5, 29.0], "elements": "O Si O O O Si Si Si Si O O Si O O Si O O Si O O O Si O O O O O Si Si Si O O O O O Si O Si O Si O O O Si Si O O O Si Si O O Si O Si O O O O O O Si O O Si O O O O O O Si Hf O O Hf O Hf O Hf O O Hf O Hf O O O O O Hf Hf Hf O O Hf O O O Hf O Hf O Hf O O O O Hf Hf Hf Hf O Hf O O O Hf O O O O O Hf O Hf O O O O Hf O O O O Hf O O O O O Hf O O In O O O O O In O O In In Lu In O In Lu O O O O", "tags": "00010110100001111010110111100011010001011100000110011110100001100101011122221121112222111111222122112222111122111222211221212211111221112122221111111111111111111111", "positions_angstrom": [[9.705, 2.914, 5.247], [5.353, 4.503, 6.658], [2.316, 9.972, 5.771], [6.239, 3.618, 10.584], [0.91, 6.389, 7.587], [10.005, 6.136, 12.878], [6.052, 9.436, 10.778], [0.956, 6.766, 5.988], [1.896, 7.212, 11.519], [6.154, 0.969, 7.853], [7.594, 1.298, 5.685], [10.492, 2.656, 8.397], [0.578, 3.699, 7.301], [7.252, 10.493, 10.426], [5.073, 2.595, 11.089], [1.536, 7.294, 9.938], [1.965, 10.173, 10.233], [9.18, 1.547, 6.023], [6.14, 8.452, 9.483], [6.654, 5.392, 6.278], [1.21, 3.516, 11.514], [3.126, 9.914, 11.294], [1.204, 1.643, 8.775], [3.246, 0.386, 12.514], [8.8, 6.838, 13.658], [5.611, 1.712, 12.284], [9.534, 5.104, 11.653], [7.882, 5.614, 7.284], [3.874, 9.891, 6.308], [2.011, 6.292, 8.773], [0.5, 7.365, 12.319], [6.644, 6.126, 10.088], [5.508, 2.968, 6.14], [2.632, 5.804, 11.823], [10.183, 0.298, 5.674], [0.75, 9.684, 6.237], [4.953, 0.424, 5.605], [7.393, 7.423, 9.456], [9.308, 1.839, 7.622], [2.486, 4.389, 11.038], [9.87, 10.522, 9.801], [3.774, 3.518, 11.423], [0.666, 5.363, 5.165], [6.073, 1.426, 6.287], [3.725, 6.947, 6.47], [9.153, 5.271, 6.439], [5.13, 4.514, 8.278], [2.268, 4.832, 9.462], [10.093, 3.604, 11.295], [10.303, 4.247, 5.98], [4.221, 5.457, 6.013], [9.88, 3.35, 9.701], [0.853, 0.111, 9.178], [9.099, 10.152, 12.209], [6.356, 4.672, 9.404], [3.804, 10.355, 7.872], [9.432, 2.382, 12.125], [2.442, 7.147, 5.534], [4.506, 8.368, 6.233], [0.769, 9.697, 7.87], [0.193, 8.203, 5.771], [8.739, 9.822, 10.685], [5.945, 9.117, 12.307], [7.91, 7.113, 7.934], [4.909, 0.551, 8.822], [2.99, 8.387, 11.818], [7.689, 4.542, 8.505], [4.591, 1.863, 9.677], [3.37, 6.848, 8.067], [4.57, 10.046, 10.278], [8.541, 8.218, 10.327], [9.402, 1.031, 13.063], [0.979, 7.184, 22.76], [0.971, 3.181, 21.191], [0.979, 5.707, 21.376], [4.477, 1.93, 22.772], [7.965, 1.565, 17.288], [2.683, 10.77, 17.776], [2.729, 6.033, 23.192], [0.961, 2.868, 19.012], [4.346, 1.606, 17.479], [6.262, 8.9, 15.05], [6.226, 4.593, 21.666], [6.229, 0.781, 23.198], [0.975, 1.926, 22.771], [7.975, 10.96, 21.377], [0.971, 1.376, 17.395], [2.698, 4.276, 19.528], [2.73, 9.605, 19.503], [7.867, 6.831, 17.226], [6.252, 5.434, 17.669], [4.35, 2.958, 19.113], [7.977, 7.182, 22.762], [4.474, 8.43, 21.184], [0.977, 10.962, 21.37], [9.672, 5.611, 17.882], [2.726, 3.223, 23.146], [7.972, 3.183, 21.186], [2.664, 1.754, 19.285], [9.769, 10.625, 17.678], [6.23, 8.472, 23.139], [7.976, 1.931, 22.77], [4.478, 10.958, 21.383], [2.727, 4.591, 21.67], [9.792, 4.26, 19.522], [2.908, 10.173, 15.671], [4.328, 4.285, 17.495], [9.57, 7.07, 19.292], [6.227, 9.844, 21.667], [9.726, 9.847, 21.656], [6.207, 10.9, 17.736], [0.696, 4.194, 15.323], [9.698, 1.714, 19.133], [4.478, 7.177, 22.767], [2.721, 8.475, 23.137], [9.719, 3.227, 23.148], [7.973, 8.432, 21.177], [1.051, 8.162, 19.172], [10.132, 5.879, 15.923], [9.728, 6.038, 23.19], [4.476, 5.706, 21.376], [8.064, 4.275, 17.64], [9.727, 8.478, 23.127], [4.613, 8.123, 19.091], [4.474, 3.179, 21.187], [2.726, 9.844, 21.662], [2.901, 7.115, 19.272], [0.972, 4.185, 17.428], [1.07, 9.364, 17.551], [6.2, 9.609, 19.508], [7.898, 8.188, 19.044], [9.728, 0.783, 23.188], [6.227, 6.031, 23.19], [7.85, 9.604, 17.588], [9.71, 9.055, 15.837], [8.025, 2.866, 19.07], [2.722, 0.781, 23.191], [6.298, 6.968, 19.289], [7.976, 5.71, 21.374], [0.979, 8.432, 21.173], [6.224, 3.224, 23.141], [9.725, 4.595, 21.671], [6.143, 4.31, 19.419], [9.766, 9.588, 19.427], [7.708, 2.71, 15.486], [6.232, 1.784, 19.182], [6.249, 4.21, 15.792], [5.865, 1.341, 15.462], [4.552, 9.51, 17.552], [0.947, 6.72, 17.813], [6.2, 0.218, 13.685], [8.081, 1.106, 14.013], [2.625, 6.936, 15.699], [4.521, 3.012, 15.737], [2.775, 5.693, 17.71], [4.269, 8.389, 15.716], [8.073, 7.896, 15.279], [2.557, 3.03, 15.026], [0.786, 7.767, 15.866], [2.236, 1.038, 14.222], [0.284, 0.788, 13.797], [4.815, 6.899, 17.254], [9.676, 3.105, 15.225], [0.568, 5.192, 13.652]]}, "run_times": ["melt and quench of 2 cells with the learned potential PET-MAD, 64 runs (164 atoms): 2,206 to 5,253 s each on 4 vCPUs (AMD EPYC, Intel Xeon).", "r²SCAN relaxation, 128 runs (164 atoms): 121 to 874 s each on 16 vCPUs (AMD EPYC, Intel Xeon).", "HSE06 single point, 4 runs (164 atoms): 380 to 559 s each on 16 vCPUs (AMD EPYC)."]}